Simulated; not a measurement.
{"formula": "Tl3TiBr7", "space_group": "Cm", "property": "orbital make-up of the electronic states", "method": {"name": "r²SCAN+rVV10, with Löwdin's projections of the states", "program": "our DFT code", "known_error": "In our tests on 61 crystals, our DFT code and VASP agreed within 0.05 eV on a centre and 1 point on a share nine times in ten, but another choice of orbitals often changes a share by 10 to 60% of itself, and typically moves a centre by 0.1 eV, or by 0.3 for an early metal's d and 0.7 for a metal's p."}, "notes": ["Our DFT code projects the states on free atoms' orbitals, made orthogonal by Löwdin's method, and our own script averages over energy, so counts and shares are approximate.", "A shell's centre is the mean energy of the middle 80% of its filled states, over all its element's atoms, and its marks are the means around their 10% and 90% points. Its count includes its share of the bonds, so a formally empty shell has one too.", "Energies are from the valence-band top, and states are counted down to −17 eV. A shell may have gaps between its marks, so its centre is a mean and needn't be a level. Weight in a distant band can pull a mark far out, and the centre too.", "The shares of the highest filled and the lowest empty state are means over any states that are degenerate with them. Those within 0.3 eV can differ, since a flatter band nearby can outweigh that state.", "The rest of the states lies in shells that aren't named, such as most elements' outer s, or in no orbital, as between the atoms. Most metals' empty p shells aren't projected on, so their neighbours' counts and shares take in part of that weight.", "These states are calculated without spin–orbit coupling, which would split Br 4p and Tl 6p.", "The remaining notes are on the crystal's structure and ground state.", "The gap of a halide in r²SCAN+rVV10 is typically 25 to 35% too narrow, by our tests."], "caution": "The crystal's structure or ground state is in some doubt; see the notes after the results.", "values": {"filled_shells": {"Tl 6s": {"electrons_per_atom": 1.9, "centre_eV": -3.65, "lower_mark_eV": -5.1, "upper_mark_eV": -0.5}, "Tl 6p": {"electrons_per_atom": 0.8, "centre_eV": null, "lower_mark_eV": null, "upper_mark_eV": -0.9}, "Ti 3d": {"electrons_per_atom": 2.5, "centre_eV": -2.86, "lower_mark_eV": null, "upper_mark_eV": -1.3}, "Br 4p": {"electrons_per_atom": 5.3, "centre_eV": -2.01, "lower_mark_eV": -3.8, "upper_mark_eV": -0.7}}, "shares_within_0.3_eV_of_the_valence_band_top_percent": {"Br 4p": 66, "Tl 6s": 26, "Tl 6p": 5, "Ti 3d": 2, "the rest": 1}, "shares_within_0.3_eV_of_the_conduction_band_bottom_percent": {"Ti 3d": 80, "Br 4p": 15, "Tl 6p": 3, "Tl 6s": 1, "the rest": 1}, "shares_of_the_highest_filled_state_percent": {"Br 4p": 58, "Tl 6s": 36, "Tl 6p": 4, "Ti 3d": 1, "the rest": 1}, "shares_of_the_lowest_empty_state_percent": {"Ti 3d": 84, "Br 4p": 9, "Tl 6p": 6, "the rest": 1}}, "structure": {"cell": {"a": 11.247, "b": 9.346, "c": 8.398, "beta": 122.74}, "sites": [["Tl", "2a", 0, 0, 0], ["Tl", "4b", 0.0131, 0.3028, 0.5499], ["Ti", "2a", 0.5049, 0, 0.044], ["Br", "2a", 0.3323, 0, 0.1429], ["Br", "2a", 0.6843, 0, 0.9499], ["Br", "2a", 0.9913, 0, 0.6246], ["Br", "4b", 0.1424, 0.3043, 0.2757], ["Br", "4b", 0.3598, 0.1869, 0.7921]], "relaxed_in": "r²SCAN+rVV10", "starting_structure": "a calculated one from the Alexandria database"}, "ground_state": {"method": "r²SCAN+rVV10", "program": "our DFT code", "energy_above_hull_meV_per_atom": 75, "magnetic_order": "none"}, "notes_on_the_results": {"notes": ["Part of Tl 6p lies far down, among the s bands, which pull its lower mark down to −14.4 eV, and can pull its centre too, which comes out at −4.38 eV, so neither is given as a value.", "Part of Ti 3d lies far down, among the s bands, which pull its lower mark down to −6.7 eV, so that isn't given as a value.", "The remaining notes are on the crystal's structure and ground state.", "The crystal's relaxation moved far from the starting structure."]}, "run_times": {"this_property": ["Our DFT code, r²SCAN+rVV10 single point with density of states (11 atoms, 4×4×4 k-mesh, 648-point k-mesh for the density of states): 31 s on 16 vCPUs (AMD EPYC)."]}}